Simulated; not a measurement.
{"title": "A matched pair for the selective deposition of Ru: Ru(EtCp)₂, with APTES as the inhibitor, on Ru(0001) and on Si₃N₄", "precursor": "Ru(EtCp)₂ [bis(ethylcyclopentadienyl)ruthenium]", "inhibitor": "APTES [(3-aminopropyl)triethoxysilane]", "series": ["Selective deposition: Ru(EtCp)₂ [bis(ethylcyclopentadienyl)ruthenium], after each inhibitor, on two surfaces. The first is bare Ru(0001), and the second is amorphous Si₃N₄ with 4.3 NH₂ and 4.3 NH per nm²"], "method": "Plane-wave PAW DFT, on periodic slabs. Learned potentials quenched any glass and proposed the poses and paths, and r²SCAN+rVV10 refined the lowest, so it gives the structures, bond lengths and charges. The other functionals' energies are single points on those structures, with hybrids only where the slab has a gap. A lower pose or path may exist, and only a few sorts of first reaction were searched. On a layer those were up to three sorts at what is left of the surface, and one attack on the inhibitor.", "known_errors": "Such calculations failed our test of whether they predict a measured selectivity. A kinetic rule, which we fixed beforehand, turned their energies into a call of growth on one surface, on the other, or with no selectivity. It was right for 22 of 50 published cases (44%), where always saying “no selectivity” is right for 25. Of the 25 selective cases it got 6 and had 3 backwards, and it called 9 of the other 25 selective. Where all the functionals agreed it was right for 19 of 38. On 24 further cases it got 11, as does that same guess. This tests the slabs, the energies and that rule together, and says nothing of any one energy's accuracy. The simpler comparisons of rates that are given here weren't tested themselves, and neither they nor the methods' agreement should be read as a forecast of whether or where a film grows. Each surface is one small, ideal patch, which is taken to stay as it is. A rate is that of the most reactive site that was found, however scarce, so a face with few such sites can seem as reactive as one with many. Steps, grain boundaries, dirt, later reactions, the precursor's decomposition in the gas and the growth of nuclei are left out, so a ratio of first steps' rates isn't a film's selectivity. This method's transition states missed our check against measurements: r²SCAN+rVV10 put 18 of 19, mostly of small molecules on silicon and metals, lower against the gas than experiments do, and was off by 0.38 eV on average (76% of their mean size, or 3.7 decades in a rate at 250 °C), and rev-vdW-DF2 by 0.30 eV (59%). A second check judged r²SCAN+rVV10's mean errors by pass marks that we fixed beforehand. Its measurements are mostly of small molecules, and its desorptions mostly of weakly bound ones, near 200 K. The 55 free-energy barriers to desorption from metals were 22% off, mostly too high, which passes, but is no better than guessing one value for all (rev-vdW-DF2 was 30% off, mostly too low, and misses). Without Au and Ag r²SCAN+rVV10's error is 32%, which would miss. The 31 on bare oxides and graphite were 18% off, which passes (rev-vdW-DF2 was 29% off, and misses). The 20 prefactors of desorption were 1.5 decades off, mostly too high, which only just passes, but is no better than guessing one value for all. The 16 free-energy barriers to a first reaction on metals were 26% off, mostly too low, which misses (rev-vdW-DF2 was 26% off, mostly too low, and misses). The 14 free-energy barriers to a layer's decomposition on metals were 51% off, mostly too high, which misses, and is no better than guessing one value for all (rev-vdW-DF2 was 50% off, and misses). The worst was four times too high, in a perfect layer that left its fragments no free site, and 3 more layers gave no value. The 10 chances that a precursor reacts at a collision were 4.2 decades off, too high in 8, which misses, and is no better than guessing one value for all (rev-vdW-DF2 was 4.0 decades off, too high in 8, and misses). About half of those references are our estimates from the dose that saturates a face, whereas the calculation is for its best site. The 12 chances that H₂ or CH₄ reacts at a collision with a metal were 1.6 decades off, too high in 12, which passes (rev-vdW-DF2 was 1.0 decades off, too high in 10, and passes). The 43 full layers' densities were 27% off, which misses. On metals the outcome was right for 42 of 43 molecules that react on heating, and 18 of 27 that leave whole, which misses. Another 5 of its slowest cases hadn't ended. No rate was checked for a precursor of Mo, Ru or Hf, on a native oxide, or for any precursor on a layer. The Si₃N₄ slab isn't in its lowest form. The values here count from the slab as it was prepared, unless they say otherwise.", "definitions": "Energies are electronic ones, in eV, with no zero-point term. A binding energy, a top and a reaction energy count from the surface and the molecule apart, and are negative where they lie lower. A reaction's top is its highest saddle, or what stands in for one, and its products may lie higher still. Its barrier is that top above the whole molecule's bound state, as it's given. No barrier was searched between that state and the gas or a path's start, so the desorption barrier is taken as the binding's size. A reaction's values are those of the site where its path was followed, and its product may lie lower at another. A table of the fastest reaction's rates takes each method's own fastest at each temperature. But on a layer each reaction's way in from the gas was followed too, and gives the top where it's the harder step. A layer's loss counts from the intact layer, with any co-reactant apart. It's that of one of the better-held molecules, so a weaker one may go sooner, and the last ones later. A method that has no value for it is given r²SCAN+rVV10's in the fates. Those and the uptakes are a freshly dosed layer's, before any co-reactant. A star marks what is bound to the surface, and ·H a molecule or ligand that has taken up a hydrogen.", "rates": {"about": "Rates are by transition-state theory, from each named method's energies on r²SCAN+rVV10's structures, with a value for each temperature. The spread is the range of the methods' logarithms. rev-vdW-DF2 and optB88-vdW are close kin, so their agreement shows little. Gases are ideal, with their translation, rigid rotation, symmetry number and spin. Calculated vibrations are r²SCAN+rVV10's harmonic ones, of the whole molecule and of the surface's light atoms that it engages. A small imaginary one counts as real, and any under 50 cm⁻¹ is raised to that. Estimated vibrations come from a rule of ours, which turns a gas's rigid motions into soft vibrations and is fitted to calculated ones, so their prefactors are only typical ones. On 919 calculated states, most of them outside that fit, it misses the free energy's thermal part by 12% on average (about 13-fold in a rate at 280 °C), and by far more with bulky ligands, so it's shifted to match a like calculated state where there is one. For a bulky precursor that is bonded or reacting on an insulator's layer, that shift instead comes from fits of ours to how tightly its structure is held, made on about 4,000 calculated states. With each face left out in turn, they miss those states' thermal part by 5% on average (about threefold in a rate at 250 °C). They're less sure in the most crowded states, and at a top that is no saddle. On a conductor's layer the same fits are used, and are less sure, since they were made on insulators. They're corrected there by half of their mean miss on the clean face, for that precursor or else for others. Every site is taken to cover 0.2 nm², to match the calculated one, to ignore its neighbours and to trap each molecule that strikes it while it's empty. Desorption follows from that by detailed balance. “At once” marks a constant over kT/h, about 10¹³ s⁻¹, where this theory fails and no spread is given. A reaction's rate is how fast an unreacted site is converted for good, if that were its only reaction. A product can fall back until its by-product leaves, or until a further step uses it up, which is assumed to take a second. Only the time that a site spends unreacted is counted, so a rate can exceed that step's. A layer's group that leaves as a molecule counts as lost only once it's in the gas. An H atom that splits off an arriving molecule on a metal is assumed not to return. The rate includes the wait for a molecule, so it can't exceed the collisions, and methods that all reach that limit may still differ on the barrier. Tunnelling, other conformers and a weakly bound molecule's free gliding are left out, so the spread isn't the whole error. These are single steps on an ideal face, and not rates of growth.", "celsius": [150, 250, 350], "pressures_Pa": {"precursor": 10, "inhibitor": 100}}, "surfaces": {"Ru(0001)": {"is": "bare Ru(0001)", "work_function_eV": {"r²SCAN+rVV10": 5.15}}, "Si₃N₄": {"is": "amorphous Si₃N₄ with 4.3 NH₂ and 4.3 NH per nm²", "note": "This is one patch of 1.2 nm² of one glass, whose sites differ from each other and from other patches'. Its top has tetrahedra that share an edge, which may be unusually reactive.", "slab's_band_edges_from_the_vacuum_eV": {"r²SCAN+rVV10": {"highest_filled": -4.53, "lowest_empty": -0.76}, "HSE06-D3(BJ)": {"highest_filled": -5.15, "lowest_empty": -0.75}}}}, "precursor_on_the_clean_surfaces": {"Ru(0001)": {"cell": "1.01 nm², 64 atoms before the gas, 3×3 k-points and 510 eV", "doubts": ["Some of these results are doubtful; see the notes after them."], "whole_molecule": {"held_by": "3 bonds between its Ru and the face's Ru and 5 bonds between its C and the face's Ru", "shortest_distances_Å": {"its Ru to the face's Ru": 2.56, "its C to the face's Ru": 2.14}, "its_most_stretched_bond": "Ru–C, by 114%", "bader_charge_of_the_bound_molecule_e": -0.38, "binding_energy_eV": {"r²SCAN+rVV10": -3.15, "rev-vdW-DF2": -2.7, "optB88-vdW": -2.62, "spread": "0.53 eV (17%)"}, "vibrations": "calculated", "desorption": {"log10_prefactor_per_second_at_250_C": 18.1, "log10_rate_constant_per_second": {"r²SCAN+rVV10": [-20.3, -13.0, -8.0], "rev-vdW-DF2": [-15.0, -8.6, -4.3], "optB88-vdW": [-14.0, -7.9, -3.7], "spread": [6.3, 5.1, 4.3]}}}, "fastest_reaction_by_r²SCAN+rVV10_at_250_C": {"equation": "Ru(EtCp)₂ → C₁₄H₁₇Ru* + H*, by C–H scission", "doubts": ["Its top is the highest structure on the lowest way through all that DFT's search calculated, and may be no true saddle.", "Some of these results are doubtful; see the notes after them."], "sort": "scission of one of its C–H bonds", "lengths_at_its_top_Å": {"C–H, parting": 1.44}, "bader_charge_of_the_gas's_atoms_at_its_end_e": -0.59, "barrier_eV": {"r²SCAN+rVV10": 0.21, "rev-vdW-DF2": 0.18, "optB88-vdW": 0.22, "spread": "0.04 eV (19%)"}, "reaction_energy_eV": {"r²SCAN+rVV10": -3.94, "rev-vdW-DF2": -3.44, "optB88-vdW": -3.31, "spread": "0.63 eV (16%)"}, "vibrations": "calculated", "log10_prefactor_per_second_at_250_C": 13.0, "notes_on_the_results": {"doubts": ["An approximate top stands in for its transition state, so its rate is rough.", "On its path the molecule comes near its periodic image, so the values include that contact."]}}, "log10_rate_of_the_fastest_reaction_per_site_per_second": {"r²SCAN+rVV10": [4.2, 4.1, 4.1], "rev-vdW-DF2": [4.2, 4.1, 4.1], "optB88-vdW": [4.2, 4.1, 4.1], "spread": [0.0, 0.0, 0.0]}, "other_reactions": [{"equation": "Ru(EtCp)₂ → Ru(EtCp)* + EtCp*", "no_result": "DFT followed it, but its top, its product or its rate was unsound, so its values are left out. As calculated it wasn't clearly faster than those that are given, though it might be."}], "notes_on_the_results": {"doubts": ["The bound molecule comes within 2.3 Å of its periodic image, so its energy includes that contact.", "The bound molecule has a bond far longer than in the gas (Ru–C, by 114%), so it's only loosely called whole. Its binding, and the barriers that count from it, are those of a molecule that has already opened or partly come apart."]}}, "Si₃N₄": {"cell": "1.16 nm², 105 atoms before the gas, 1×1 k-points and 510 eV", "doubts": ["Some of these results are doubtful; see the notes after them."], "whole_molecule": {"held_by": "no bond or hydrogen bond, going by distances", "shortest_distances_Å": {"its H to the face's Si": 2.65}, "bader_charge_of_the_bound_molecule_e": -0.01, "binding_energy_eV": {"r²SCAN+rVV10": -0.91, "rev-vdW-DF2": -0.8, "optB88-vdW": -1.08, "HSE06-D3(BJ)": -1.05, "ωB97M-V": -1.04, "spread": "0.28 eV (31%)"}, "vibrations": "calculated", "desorption": {"log10_prefactor_per_second_at_250_C": 17.6, "log10_rate_constant_per_second": {"r²SCAN+rVV10": [8.0, 9.8, 11.0], "rev-vdW-DF2": [9.3, 10.9, 12.0], "optB88-vdW": [6.0, 8.2, 9.7], "HSE06-D3(BJ)": [6.3, 8.5, 9.9], "ωB97M-V": [6.5, 8.6, 10.0], "spread": [3.3, 2.7, 2.3]}}}, "fastest_reaction_by_r²SCAN+rVV10_at_250_C": {"equation": "N–H* + Ru(EtCp)₂ → N–Ru(EtCp)* + EtCpH", "doubts": ["Some of these results are doubtful; see the notes after them."], "sort": "exchange of its EtCp with the face's N–H", "lengths_at_its_top_Å": {"N–H, parting": 1.43, "H–C, forming": 1.29, "Ru–N, forming": 2.11}, "barrier_eV": {"r²SCAN+rVV10": 2.53, "rev-vdW-DF2": 2.42, "optB88-vdW": 2.37, "HSE06-D3(BJ)": 2.73, "ωB97M-V": 3.03, "spread": "0.66 eV (26%)"}, "reaction_energy_with_the_by_product_in_the_gas_eV": {"r²SCAN+rVV10": 1.74, "rev-vdW-DF2": 1.67, "optB88-vdW": 1.47, "HSE06-D3(BJ)": 1.69, "ωB97M-V": 1.82, "spread": "0.35 eV (20%)"}, "desorption_barrier_of_the_by_product_eV": {"r²SCAN+rVV10": 0.66, "rev-vdW-DF2": 0.56, "optB88-vdW": 0.74, "HSE06-D3(BJ)": 0.54, "ωB97M-V": 0.48, "spread": "0.26 eV (39%)"}, "vibrations": "calculated", "log10_prefactor_per_second_at_250_C": 12.3, "notes_on_the_results": {"doubts": ["A stretch of its way has no located saddle, and a higher one may lie there.", "A path with a saddle 0.18 eV lower was passed over, for its poorer product or its other stages."]}}, "log10_rate_of_the_fastest_reaction_per_site_per_second": {"r²SCAN+rVV10": [-20.0, -16.4, -14.0], "rev-vdW-DF2": [-20.1, -16.5, -14.1], "optB88-vdW": [-16.2, -13.4, -11.4], "HSE06-D3(BJ)": [-20.8, -17.1, -14.5], "ωB97M-V": [-24.4, -20.1, -17.0], "spread": [8.2, 6.7, 5.6]}, "notes_on_the_results": {"doubts": ["The bound molecule comes within 2.7 Å of its periodic image, so its energy includes that contact."]}}}, "inhibitor_on_the_clean_surfaces": {"Ru(0001)": {"cell": "1.01 nm², 64 atoms before the gas, 3×3 k-points and 540 eV", "doubts": ["Some of these results are doubtful; see the notes after them."], "whole_molecule": {"held_by": "1 bond between its N and the face's Ru and 1 bond between its O and the face's Ru", "shortest_distances_Å": {"its N to the face's Ru": 2.25, "its O to the face's Ru": 2.33}, "bader_charge_of_the_bound_molecule_e": -0.05, "binding_energy_eV": {"r²SCAN+rVV10": -2.63, "rev-vdW-DF2": -2.12, "optB88-vdW": -2.25, "spread": "0.51 eV (19%)"}, "vibrations": "calculated", "desorption": {"log10_prefactor_per_second_at_250_C": 20.6, "log10_rate_constant_per_second": {"r²SCAN+rVV10": [-10.8, -4.7, -0.7], "rev-vdW-DF2": [-4.7, 0.2, 3.4], "optB88-vdW": [-6.2, -1.0, 2.4], "spread": [6.1, 4.9, 4.1]}}}, "fastest_reaction_by_r²SCAN+rVV10_at_250_C": {"equation": "APTES → C₉H₂₂NO₃Si* + H*, by C–H scission", "doubts": ["Some of these results are doubtful; see the notes after them."], "sort": "scission of one of its C–H bonds", "lengths_at_its_top_Å": {"C–H, parting": 1.43}, "bader_charge_of_the_gas's_atoms_at_its_end_e": -0.65, "barrier_eV": {"r²SCAN+rVV10": 0.39, "rev-vdW-DF2": 0.44, "optB88-vdW": 0.57, "spread": "0.18 eV (46%)"}, "top_eV": {"r²SCAN+rVV10": -2.24, "rev-vdW-DF2": -1.68, "optB88-vdW": -1.68, "spread": "0.56 eV (25%)"}, "vibrations": "calculated and estimated", "log10_prefactor_per_second_at_250_C": 12.6, "notes_on_the_results": {"doubts": ["On its path the molecule comes near its periodic image, so the values include that contact.", "Its reaction energy is that of a lower form of the product, to which no way was calculated."]}}, "log10_rate_of_the_fastest_reaction_per_site_per_second": {"r²SCAN+rVV10": [5.2, 5.2, 5.2], "rev-vdW-DF2": [5.2, 5.2, 5.2], "optB88-vdW": [5.2, 5.2, 5.2], "spread": [0.0, 0.0, 0.0]}, "other_reactions": [{"equation": "APTES → Si(OEt)₂(C₃H₈N)* + OEt*", "doubts": ["Some of these results are doubtful; see the notes after them."], "notes_on_the_results": {"doubts": ["On its path the molecule comes near its periodic image, so the values include that contact."]}}], "notes_on_the_results": {"doubts": ["The bound molecule comes within 2.4 Å of its periodic image, so its energy includes that contact."]}}, "Si₃N₄": {"cell": "1.16 nm², 105 atoms before the gas, 1×1 k-points and 540 eV", "doubts": ["Some of these results are doubtful; see the notes after them."], "whole_molecule": {"held_by": "1 bond between its N and the face's Si, 1 hydrogen bond between its H and the face's N and 2 hydrogen bonds between its O and the face's H", "shortest_distances_Å": {"its N to the face's Si": 2.04, "its H to the face's N": 1.91, "its O to the face's H": 2.04}, "bader_charge_of_the_bound_molecule_e": -0.02, "binding_energy_eV": {"r²SCAN+rVV10": -1.37, "rev-vdW-DF2": -1.25, "optB88-vdW": -1.55, "HSE06-D3(BJ)": -1.45, "ωB97M-V": -1.42, "spread": "0.30 eV (22%)"}, "vibrations": "calculated", "desorption": {"log10_prefactor_per_second_at_250_C": 20.7, "log10_rate_constant_per_second": {"r²SCAN+rVV10": [5.8, 8.7, 10.6], "rev-vdW-DF2": [7.2, 9.8, 11.5], "optB88-vdW": [3.6, 6.9, 9.1], "HSE06-D3(BJ)": [4.8, 7.9, 9.9], "ωB97M-V": [5.2, 8.1, 10.1], "spread": [3.6, 2.9, 2.4]}}}, "fastest_reaction_by_r²SCAN+rVV10_at_250_C": {"equation": "APTES → SiC₉H₂₃NO₃*, with new covalent bonds, with further changes of bonds", "doubts": ["Some of these results are doubtful; see the notes after them."], "sort": "a reaction in which the face's N–Si bond parts", "lengths_at_its_top_Å": {"N–Si, parting": 2.45, "N–Si, forming": 2.3}, "bader_charge_of_the_gas's_atoms_at_its_end_e": 0.0, "barrier_eV": {"r²SCAN+rVV10": 1.49, "rev-vdW-DF2": 1.47, "optB88-vdW": 1.53, "HSE06-D3(BJ)": 1.54, "ωB97M-V": 1.52, "spread": "0.07 eV (5%)"}, "top_eV": {"r²SCAN+rVV10": 0.12, "rev-vdW-DF2": 0.22, "optB88-vdW": -0.02, "HSE06-D3(BJ)": 0.09, "ωB97M-V": 0.09, "spread": "0.24 eV (200%)"}, "vibrations": "calculated", "log10_prefactor_per_second_at_250_C": 14.5, "notes_on_the_results": {"doubts": ["Bonds other than its own changed too, and the energies include that.", "Its reaction energy is that of a lower form of the product, to which no way was calculated."]}}, "log10_rate_of_the_fastest_reaction_per_site_per_second": {"r²SCAN+rVV10": [-2.1, -3.4, -3.2], "rev-vdW-DF2": [-3.1, -4.4, -4.2], "optB88-vdW": [-1.0, -2.0, -2.2], "HSE06-D3(BJ)": [-1.7, -3.1, -3.3], "ωB97M-V": [-2.9, -3.1, -3.2], "spread": [2.1, 2.4, 2.0]}, "other_reactions": [{"equation": "APTES → C₉H₂₂NO₃Si* + H*, by N–H scission, opening one of the face's Si–N bonds", "doubts": ["Some of these results are doubtful; see the notes after them."], "notes_on_the_results": {"doubts": ["At 250 °C its product mostly falls back.", "On its path the molecule comes near its periodic image, so the values include that contact.", "Its reaction energy is that of a lower form of the product, to which no way was calculated."]}}, {"equation": "N–H* + APTES → N–Si(OEt)₂(C₃H₈N)* + EtOH", "doubts": ["Some of these results are doubtful; see the notes after them."], "r²SCAN+rVV10": {"top_eV": 0.21, "reaction_energy_with_the_by_product_in_the_gas_eV": 0.1, "the_same_with_the_product_settled_to_a_lower_form_which_the_rates_do_not_use_eV": -0.16}, "notes_on_the_results": {"doubts": ["Its saddle is DFT's version of a proposed path's top, and wasn't joined to the reactants and the product, so a higher one may lie on the way."]}}, {"equation": "NH₂* + APTES → C₉H₂₂NO₃Si* + NH₃", "doubts": ["Some of these results are doubtful; see the notes after them."], "r²SCAN+rVV10": {"top_eV": 0.42, "reaction_energy_with_the_by_product_in_the_gas_eV": -0.78}, "notes_on_the_results": {"doubts": ["On its path the molecule comes near its periodic image, so the values include that contact."]}}], "notes_on_the_results": {"doubts": ["The bound molecule comes within 2.4 Å of its periodic image, so its energy includes that contact."]}}}, "inhibitor_layers": {"Ru(0001)": {"form": "a layer of SiC₉H₂₂NO₃ from APTES, held by C–Ru, N–Ru and O–Ru bonds (APTES → SiC₉H₂₂NO₃* + ½ H₂)", "molecules_in_the_cell": 2, "molecules_per_nm2": 1.3, "height_Å": 7.2, "bonds_to_the_face": {"N–Ru": {"for_each_molecule": 1.0, "mean_Å": 2.19}, "C–Ru": {"for_each_molecule": 1.0, "mean_Å": 2.17}, "O–Ru": {"for_each_molecule": 2.0, "mean_Å": 2.31}}, "share_of_the_face_hidden_from_above": 0.79, "widest_opening_from_above_Å": 3.0, "widest_opening_with_one_missing_Å": 6.9, "energy_of_adding_the_first_eV": {"r²SCAN+rVV10": -2.96, "rev-vdW-DF2": -2.45, "optB88-vdW": -2.49, "spread": "0.51 eV (17%)"}, "loss_by_heat": {"equation": "C₉H₂₂NO₃Si* → C₉H₂₁NO₃Si + H*", "doubts": ["Some of these results are doubtful; see the notes after them."], "top_eV": {"r²SCAN+rVV10": 0.5, "rev-vdW-DF2": 0.49, "optB88-vdW": 0.59, "spread": "0.10 eV (20%)"}, "note": "In r²SCAN+rVV10 its top is crossed far faster than this, and the rate is set by the escape of what leaves.", "reaction_energy_with_the_by_product_adsorbed_eV": {"r²SCAN+rVV10": -0.35, "rev-vdW-DF2": -0.32, "optB88-vdW": -0.22, "spread": "0.13 eV (37%)"}, "reaction_energy_with_the_by_product_in_the_gas_eV": {"r²SCAN+rVV10": 3.29, "rev-vdW-DF2": 2.78, "optB88-vdW": 2.98, "spread": "0.51 eV (16%)"}, "vibrations": "calculated", "log10_rate_per_molecule_per_second": {"r²SCAN+rVV10": [-20.2, -12.0, -6.4], "rev-vdW-DF2": [-13.8, -6.8, -2.1], "optB88-vdW": [-15.0, -7.7, -2.9], "spread": [6.4, 5.2, 4.3]}, "notes_on_the_results": {"doubts": ["The layer is crowded, in that its weakest molecule gains 0.7 eV less than a lone one in r²SCAN+rVV10. Any one molecule's loss can relieve that, so a fast loss may only thin the layer.", "Its molecules also rest on the face by a fully bonded N, O or S. Scissions at that atom weren't searched, so the layer may go far sooner than this."]}}}, "Si₃N₄": {"form": "a layer of SiC₉H₂₂NO₃ and H from APTES, held by N–Si bonds, in which each molecule has opened one of the face's own bonds (APTES → SiC₉H₂₂NO₃* + H*)", "doubts": ["Some of these results are doubtful; see the notes after them."], "molecules_in_the_cell": 2, "molecules_per_nm2": 1.7, "height_Å": 8.4, "bonds_to_the_face": {"N–Si": {"for_each_molecule": 1.0, "mean_Å": 1.72}}, "share_of_the_face_hidden_from_above": 0.8, "widest_opening_from_above_Å": 3.4, "widest_opening_with_one_missing_Å": 6.3, "face's_protons_left_in_the_cell": {"N–H": 17}, "energy_of_adding_the_first_eV": {"r²SCAN+rVV10": -1.66, "rev-vdW-DF2": -1.39, "optB88-vdW": -1.68, "HSE06-D3(BJ)": -1.72, "ωB97M-V": -1.71, "spread": "0.33 eV (20%)"}, "loss_by_heat": {"equation": "C₉H₂₂NO₃Si* → C₉H₂₀O₃Si + NH₂*", "doubts": ["Some of these results are doubtful; see the notes after them."], "top_eV": {"r²SCAN+rVV10": 2.88, "rev-vdW-DF2": 2.73, "optB88-vdW": 2.79, "HSE06-D3(BJ)": 2.88, "ωB97M-V": 3.01, "spread": "0.28 eV (10%)"}, "reaction_energy_with_the_by_product_in_the_gas_eV": {"r²SCAN+rVV10": 1.59, "rev-vdW-DF2": 1.47, "optB88-vdW": 1.93, "HSE06-D3(BJ)": 1.73, "ωB97M-V": 1.78, "spread": "0.46 eV (29%)"}, "vibrations": "calculated", "log10_rate_per_molecule_per_second": {"r²SCAN+rVV10": [-20.1, -13.9, -9.6], "rev-vdW-DF2": [-18.4, -12.5, -8.4], "optB88-vdW": [-19.0, -13.0, -8.9], "HSE06-D3(BJ)": [-20.1, -13.9, -9.7], "ωB97M-V": [-21.6, -15.1, -10.7], "spread": [3.2, 2.6, 2.3]}, "notes_on_the_results": {"doubts": ["On its path the molecule comes near its periodic image, so the values include that contact."]}}, "notes_on_the_results": {"doubts": ["By r²SCAN+rVV10 this form wouldn't be taken up in 100 s at 100 Pa and then stay for a second, between 100 and 300 °C, so the layer may not form.", "Its first molecule's energy is -1.66 eV in r²SCAN+rVV10, where the separate calculation of its reactions on the clean face gave -1.22, at another site or in another pose or cell."]}}}, "precursor_on_a_full_layer": {"Ru(0001)": {"cell": "1.57 nm², with 172 atoms in the slab and its layer, 2×2 k-points and a cutoff of 540 eV", "not_searched": ["The clean face's reaction Ru(EtCp)₂ → Ru(EtCp)* + EtCp* wasn't searched here."], "whole_molecule": {"held_by": "no bond or hydrogen bond, going by distances", "shortest_distances_Å": {"its H to an inhibitor's H": 2.11}, "height_of_its_Ru_above_the_undisturbed_layer's_highest_heavy_atom_Å": -0.5, "bader_charge_of_the_bound_molecule_e": -0.02, "binding_energy_eV": {"r²SCAN+rVV10": -0.98, "rev-vdW-DF2": -0.82, "optB88-vdW": -1.17, "spread": "0.35 eV (36%)"}, "vibrations": "estimated", "desorption": {"log10_prefactor_per_second_at_250_C": 18.2, "log10_rate_constant_per_second": {"r²SCAN+rVV10": [7.8, 9.9, 11.2], "rev-vdW-DF2": [9.7, 11.4, 12.5], "optB88-vdW": [5.6, 8.1, 9.7], "spread": [4.1, 3.3, 2.8]}}}, "fastest_reaction_by_r²SCAN+rVV10_at_250_C": {"equation": "Ru(EtCp)₂ → C₁₄H₁₇Ru* + H*, by C–H scission", "doubts": ["Some of these results are doubtful; see the notes after them."], "sort": "scission of one of its C–H bonds", "lengths_at_its_top_Å": {"C–H, parting": 1.5}, "barrier_eV": {"r²SCAN+rVV10": 0.81, "rev-vdW-DF2": 0.9, "optB88-vdW": 1.03, "spread": "0.22 eV (27%)"}, "reaction_energy_eV": {"r²SCAN+rVV10": -1.15, "rev-vdW-DF2": -0.84, "optB88-vdW": -1.06, "spread": "0.31 eV (27%)"}, "vibrations": "estimated", "log10_prefactor_per_second_at_250_C": 12.8, "notes_on_the_results": {"doubts": ["By r²SCAN+rVV10 at 250 °C its H could return within a second, so its rate holds only if that H is carried off.", "The search moved inhibitors by up to 2.6 Å across the face, and the energies include that. No barrier to those moves was calculated, so the layer may block more than this shows."]}}, "log10_rate_of_the_fastest_reaction_per_site_per_second": {"r²SCAN+rVV10": [2.1, 1.4, 0.9], "rev-vdW-DF2": [-0.9, -1.0, -1.1], "optB88-vdW": [1.6, 1.0, 0.6], "spread": [3.0, 2.4, 2.0]}}, "Si₃N₄": {"note": "These take the layer as given, though r²SCAN+rVV10 doesn't show it to stay at 150 or 250 or 350 °C.", "cell": "1.16 nm², with 179 atoms in the slab and its layer, 1×1 k-points and a cutoff of 540 eV", "whole_molecule": {"held_by": "no bond or hydrogen bond, going by distances", "shortest_distances_Å": {"its H to an inhibitor's O": 2.3}, "height_of_its_Ru_above_the_undisturbed_layer's_highest_heavy_atom_Å": -0.6, "bader_charge_of_the_bound_molecule_e": 0.03, "binding_energy_eV": {"r²SCAN+rVV10": -0.91, "rev-vdW-DF2": -0.78, "optB88-vdW": -1.18, "HSE06-D3(BJ)": -0.9, "ωB97M-V": -1.1, "spread": "0.40 eV (44%)"}, "vibrations": "estimated", "desorption": {"log10_prefactor_per_second_at_250_C": 18.2, "log10_rate_constant_per_second": {"r²SCAN+rVV10": [8.7, 10.5, 11.7], "rev-vdW-DF2": [10.3, 11.8, 12.8], "optB88-vdW": [5.5, 7.9, 9.6], "HSE06-D3(BJ)": [8.8, 10.6, 11.8], "ωB97M-V": [6.4, 8.7, 10.2], "spread": [4.8, 3.9, 3.2]}}}, "log10_rate_of_the_fastest_reaction_per_site_per_second": {"r²SCAN+rVV10": [-25.4, -21.1, -18.2], "rev-vdW-DF2": [-25.9, -21.5, -18.4], "optB88-vdW": [-21.0, -17.5, -15.1], "HSE06-D3(BJ)": [-27.0, -22.4, -19.2], "ωB97M-V": [-29.4, -24.4, -20.9], "spread": [8.4, 6.9, 5.8]}, "other_reactions": [{"equation": "[C₉H₂₁NO₃Si]H* + Ru(EtCp)₂ → [C₉H₂₁NO₃Si]Ru(EtCp)* + EtCpH, where the inhibitor's group is in square brackets", "doubts": ["Some of these results are doubtful; see the notes after them."], "r²SCAN+rVV10": {"reaction_energy_with_the_by_product_in_the_gas_eV": 2.7}, "notes_on_the_results": {"doubts": ["Its saddle wasn't followed down to the reactants and the products.", "The search met a form of the layer that lies 0.24 eV below the one that it was given, and its energies count from that."]}}], "notes_on_the_results": {"doubts": ["The search met a form of the layer that lies 0.24 eV below the one that it was given, and its energies count from that."]}}}, "precursor_on_a_layer_with_one_molecule_missing": {"Ru(0001)": {"cell": "1.57 nm², with 136 atoms in the slab and its layer, 2×2 k-points and a cutoff of 540 eV", "not_searched": ["The clean face's reaction Ru(EtCp)₂ → Ru(EtCp)* + EtCp* wasn't searched here.", "The products of an attack at the N that anchors the inhibitor, with a ligand going to the face's Ru didn't keep their bonds as DFT relaxed them."], "whole_molecule": {"held_by": "bonding of its Ru to the face's Ru and bonding of its C to the face's Ru", "shortest_distances_Å": {"its C to the face's Ru": 2.17, "its Ru to the face's Ru": 2.48}, "height_of_its_Ru_above_the_undisturbed_layer's_highest_heavy_atom_Å": -4.2, "bader_charge_of_the_bound_molecule_e": -0.65, "binding_energy_eV": {"r²SCAN+rVV10": -1.82, "rev-vdW-DF2": -1.41, "optB88-vdW": -1.43, "spread": "0.41 eV (23%)"}, "vibrations": "estimated", "desorption": {"log10_prefactor_per_second_at_250_C": 19.5, "log10_rate_constant_per_second": {"r²SCAN+rVV10": [-2.0, 2.2, 4.9], "rev-vdW-DF2": [2.9, 6.1, 8.2], "optB88-vdW": [2.7, 6.0, 8.1], "spread": [4.9, 3.9, 3.3]}}}, "fastest_reaction_by_r²SCAN+rVV10_at_250_C": {"equation": "Ru(EtCp)₂ → C₁₄H₁₇Ru* + H*, by C–H scission", "sort": "scission of one of its C–H bonds", "lengths_at_its_top_Å": {"C–H, parting": 1.49}, "barrier_eV": {"r²SCAN+rVV10": 0.24, "rev-vdW-DF2": 0.24, "optB88-vdW": 0.33, "spread": "0.09 eV (38%)"}, "top_eV": {"r²SCAN+rVV10": -1.58, "rev-vdW-DF2": -1.17, "optB88-vdW": -1.1, "spread": "0.48 eV (30%)"}, "reaction_energy_eV": {"r²SCAN+rVV10": -2.28, "rev-vdW-DF2": -1.8, "optB88-vdW": -1.7, "spread": "0.58 eV (25%)"}, "vibrations": "estimated", "log10_prefactor_per_second_at_250_C": 12.8, "notes_on_the_results": {"doubts": ["Its own way in had a hump, which isn't counted, since in the learned potential another pose gets to the face more easily. No path between the two was searched."]}}, "log10_rate_of_the_fastest_reaction_per_site_per_second": {"r²SCAN+rVV10": [4.2, 4.1, 4.1], "rev-vdW-DF2": [4.2, 4.1, 4.1], "optB88-vdW": [4.2, 4.1, 4.1], "spread": [0.0, 0.0, 0.0]}}, "Si₃N₄": {"note": "These take the layer as given, though r²SCAN+rVV10 doesn't show it to stay at 150 or 250 or 350 °C.", "cell": "1.16 nm², with 142 atoms in the slab and its layer, 1×1 k-points and a cutoff of 540 eV", "whole_molecule": {"held_by": "no bond or hydrogen bond, going by distances", "shortest_distances_Å": {"its C to the face's H": 2.38}, "height_of_its_Ru_above_the_undisturbed_layer's_highest_heavy_atom_Å": -3.5, "bader_charge_of_the_bound_molecule_e": 0.01, "binding_energy_eV": {"r²SCAN+rVV10": -1.2, "rev-vdW-DF2": -1.07, "optB88-vdW": -1.51, "HSE06-D3(BJ)": -1.26, "ωB97M-V": -1.38, "spread": "0.44 eV (37%)"}, "vibrations": "estimated", "desorption": {"log10_prefactor_per_second_at_250_C": 18.2, "log10_rate_constant_per_second": {"r²SCAN+rVV10": [5.3, 7.8, 9.4], "rev-vdW-DF2": [6.8, 9.0, 10.5], "optB88-vdW": [1.5, 4.8, 6.9], "HSE06-D3(BJ)": [4.6, 7.2, 9.0], "ωB97M-V": [3.1, 6.0, 7.9], "spread": [5.3, 4.2, 3.6]}}}, "fastest_reaction_by_r²SCAN+rVV10_at_250_C": {"equation": "N–H* + Ru(EtCp)₂ → N–Ru(EtCp)* + EtCpH", "doubts": ["Some of these results are doubtful; see the notes after them."], "sort": "exchange of its EtCp with the face's N–H", "lengths_at_its_top_Å": {"N–H, parting": 1.41, "H–C, forming": 1.29, "Ru–N, forming": 2.14}, "barrier_eV": {"r²SCAN+rVV10": 2.61, "rev-vdW-DF2": 2.47, "optB88-vdW": 2.48, "HSE06-D3(BJ)": 2.77, "ωB97M-V": 3.09, "spread": "0.62 eV (24%)"}, "top_eV": {"r²SCAN+rVV10": 1.41, "rev-vdW-DF2": 1.4, "optB88-vdW": 0.97, "HSE06-D3(BJ)": 1.52, "ωB97M-V": 1.7, "spread": "0.73 eV (52%)"}, "reaction_energy_with_the_by_product_in_the_gas_eV": {"r²SCAN+rVV10": 2.1, "rev-vdW-DF2": 2.02, "optB88-vdW": 1.75, "HSE06-D3(BJ)": 1.99, "ωB97M-V": 2.11, "spread": "0.36 eV (17%)"}, "vibrations": "estimated", "log10_prefactor_per_second_at_250_C": 12.4, "notes_on_the_results": {"doubts": ["Its saddle wasn't followed down to the reactants and the products."]}}, "log10_rate_of_the_fastest_reaction_per_site_per_second": {"r²SCAN+rVV10": [-20.4, -15.8, -13.1], "rev-vdW-DF2": [-19.4, -15.3, -12.9], "optB88-vdW": [-18.8, -12.4, -9.9], "HSE06-D3(BJ)": [-19.7, -16.1, -13.8], "ωB97M-V": [-22.8, -17.9, -15.3], "spread": [4.0, 5.5, 5.4]}, "other_reactions": [{"equation": "[C₉H₂₁NO₃Si]H* + Ru(EtCp)₂ → [C₉H₂₁NO₃Si]Ru(EtCp)* + EtCpH, where the inhibitor's group is in square brackets", "r²SCAN+rVV10": {"reaction_energy_with_the_by_product_in_the_gas_eV": 2.44}}]}}, "comparison": {"about": "These are calculated steps on ideal slabs, and no forecast of whether or where a film grows, even where the methods agree. A rule that we built on such steps called 22 of 50 published cases of selective deposition rightly (44%), where always saying “no selectivity” gets 25. What follows comes from the same states as the rates above. The precursor's uptake is how often an empty site gains it for at least a second. Where the bound molecule stays that long, every collision is assumed to count, less any that a calculated saddle before that state turns back. Otherwise it's the collisions times the chance of its likeliest reaction that leaves its central atom there. It has a range where a product can fall back or carry that atom off, or where the whole molecule, if it ignored its neighbours, would fill most sites but leaves within a second, as the further step that uses that state up takes a second or no time. Where r²SCAN+rVV10 has a by-product leave within that second, its calculated exit is the further step, and gives no range. By our own criterion the inhibitor stays where a lone molecule takes the layer's form within 100 s at 100 Pa, and then can't return to the gas within a second. A form that loses an H to a metal, or an acidic one to a bare metallic nitride's N or a metal's adsorbed O (whose hop to the metal is assumed), stays instead unless it's over 0.2 eV uphill in free energy, with that H adsorbed or gone as H₂ at 0.1 Pa, and always where we lack the H's energy. The layer is then taken to be complete, unless heat removes one of its molecules, or takes one over the top of a scission on a metal (other than a β hydrogen's), within a second, which may only thin it, and the precursor then has no rate. Nor has it where a form that wouldn't last crosses such a top, or loses one of two fragments other than H, sooner than it returns to the gas. Otherwise, where no form stays the surface is taken to be clean, though a few molecules may still break there, and where only another form does, whose layer wasn't calculated, the precursor has no rate. A layer is full by our own cut-off on what a further molecule gains, and a missing molecule's site is as it was before the inhibitor came. Further bonds, cross-links and reactions of a molecule's leftover ligands are left out, and only a few sorts of loss were searched. A form that has given off a by-product is assumed not to return, though on a hydroxylated oxide it might, by taking a neighbouring OH's proton.", "the_inhibitor's_fate": {"Ru(0001)": {"note": "These leave out a possible way of decomposing, which wasn't searched.", "r²SCAN+rVV10": ["stays but loses a further H", "stays but loses a further H", "stays but loses a further H"], "rev-vdW-DF2": ["stays but loses a further H", "stays but loses a further H", "stays but loses a further H"], "optB88-vdW": ["stays but loses a further H", "stays but loses a further H", "stays but loses a further H"]}, "Si₃N₄": {"r²SCAN+rVV10": ["doesn't stay by the paths that were found", "has no known fate (its layer's energies and a lone molecule's disagree)", "doesn't stay"], "rev-vdW-DF2": ["doesn't stay by the paths that were found", "doesn't stay by the paths that were found", "doesn't stay"], "optB88-vdW": ["has no known fate (its layer's energies and a lone molecule's disagree)", "has no known fate (its layer's energies and a lone molecule's disagree)", "doesn't stay"], "HSE06-D3(BJ)": ["stays", "has no known fate (its layer's energies and a lone molecule's disagree)", "doesn't stay"], "ωB97M-V": ["doesn't stay by the paths that were found", "doesn't stay by the paths that were found", "doesn't stay"]}}, "log10_of_the_precursor's_uptake_on_Ru(0001)_over_that_on_Si₃N₄": {"without the inhibitor": {"r²SCAN+rVV10": [24.2, 20.6, 18.1], "rev-vdW-DF2": [24.3, 20.7, 18.2], "optB88-vdW": [20.4, 17.5, 15.5], "spread": [3.9, 3.2, 2.7]}}, "at_250_C": {"the inhibitor": "By r²SCAN+rVV10, on Ru(0001) the inhibitor stays but loses a further H, and on Si₃N₄ it has no known fate (its layer's energies and a lone molecule's disagree). On Ru(0001) the layer may decompose far sooner than calculated, by a scission that wasn't searched. On Ru(0001) a molecule of the layer loses a β hydrogen to the metal in about 10^-10 s and stays in that form, which the uptakes leave out. On Ru(0001) each of its molecules keeps a reactive group on its Si, whose further reactions are left out. On Ru(0001) no rate is given for the layer's loss by H₂. On Si₃N₄ the inhibitor would react in about 10^3.4 s, so a longer dose or a slightly lower barrier would leave some of it. By rev-vdW-DF2 and ωB97M-V, on Si₃N₄ it doesn't stay by the paths that were found. The film's own surface is like Ru(0001), so in this model further doses of the inhibitor would fare on the film as they do there.", "without the inhibitor": "By r²SCAN+rVV10, on Ru(0001) the precursor binds by 3.2 eV and stays, and is assumed to be taken up at every collision, which is an upper limit, as any barrier on its way in is left out. On Ru(0001) its bound state already has a bond far longer than in the gas, and so is partly reacted. On Si₃N₄ the precursor is taken up by reacting (N–H* + Ru(EtCp)₂ → N–Ru(EtCp)* + EtCpH), at under 10^-10 s⁻¹. On Si₃N₄ part of that reaction's way has no calculated top, so the rate may be too high. On Si₃N₄ that reaction may have an easier way than the one that is given, so the rate may be too low. Its calculated uptake is at least tenfold faster on Ru(0001) by all 3 methods."}}, "run_times": {"about": "Measured hours of all the calculations that this pair draws on, most of which other records share. A card is a GPU.", "programs": ["dft", "dft", "PET-MAD-S 1.6.0", "dft-python", "simple-dftd3 1.7"], "r²SCAN+rVV10": {"core_hours": 2413.55, "card_hours": 0.31}, "rev-vdW-DF2": {"core_hours": 194.48}, "optB88-vdW": {"core_hours": 212.26}, "HSE06-D3(BJ)": {"core_hours": 66.42, "card_hours": 0.05}, "ωB97M-V": {"core_hours": 300.31, "card_hours": 0.08}, "searches, and other runs": {"core_hours": 830.39, "card_hours": 0.3}}}